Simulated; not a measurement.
{"formula": "BaPtP2O7", "space_group": "Pnma", "property": "refractive index and optical absorption", "method": {"name": "r²SCAN by independent particles, moved to HSE06's gap, without excitons, local fields, phonons or spin–orbit coupling", "program": "dft", "known_error": "In our tests on 54 crystals with direct gaps over 1.2 eV, it missed the refractive index measured below the gap by 3% on average, while Abbe numbers were about a quarter too high, and absorption near the edge was often only half the measured."}, "notes": ["If this gap lies between the filled and the empty d levels of Pt, excitations within that shell can absorb light far below it.", "The onsets share the error of HSE06's gap. We have no test on such crystals, and in our tests on nine compounds of Pd, Pt or Ir without moments, none an oxide, fluoride or chloride, HSE06 missed the measured gap by 0.3 eV on average, either way.", "Coordinates of k are in the reciprocal axes of the conventional cell.", "The remaining notes are on the crystal's structure and ground state.", "In our tests on compounds of Rh, Ir, Pd, Pt or Au with oxygen or a halogen, the gap in r²SCAN was typically 30 to 50% narrower than HSE06's, which may itself be too wide."], "caution": "Some of these results are doubtful; see the notes after them.", "values": {"refractive_index_at_long_wavelengths": 1.79, "electronic_permittivity": 3.21, "refractive_index_at_589_nm": 1.83, "refractive_index_at_589_nm_by_polarisation": {"along a": 1.78, "along b": 1.9, "along c": 1.79}, "birefringence_at_long_wavelengths": 0.09, "birefringence_at_589_nm": 0.122, "abbe_number": null, "onset_of_direct_absorption_at_1_per_μm_eV": 4.56, "onset_above_band_gap_eV": 1.99, "onset_of_direct_absorption_at_10_per_μm_eV": 4.6, "direct_absorption_at_589_nm_per_μm": 0, "efficiency_of_an_ideal_solar_cell_0.5_μm_thick_by_direct_absorption_percent": 0.4}, "structure": {"cell": {"a": 13.888, "b": 6.203, "c": 7.532}, "sites": [["Ba", "4c", 0.2386, 0.25, 0.2508], ["Pt", "4a", 0, 0, 0], ["P", "4c", 0.1205, 0.25, 0.7259], ["P", "4c", 0.4149, 0.25, 0.8164], ["O", "4c", 0.0239, 0.25, 0.6077], ["O", "4c", 0.2051, 0.25, 0.6046], ["O", "4c", 0.3451, 0.25, 0.9652], ["O", "8d", 0.0931, 0.5424, 0.2043], ["O", "8d", 0.1177, 0.0445, 0.8423]], "relaxed_in": "r²SCAN", "starting_structure": "a guess, made by putting other elements into another crystal's structure, and relaxing or resizing it with learned potentials"}, "ground_state": {"method": "r²SCAN", "program": "dft", "energy_above_hull_meV_per_atom": 0, "magnetic_order": "none"}, "notes_on_the_results": {"notes": ["Every transition is moved up by 1.29 eV, which makes the least direct gap 2.57 eV, as in HSE06. That is also its band gap.", "The transition across r²SCAN's least direct gap, at the zone-boundary point k = (0.5, 0, 0.5), is forbidden or nearly so: its Kane energy 2|p|²/m is under 0.01 eV. The first transition at that point whose mean Kane energy is 1 eV or more lies 2.09 eV higher.", "Direct absorption that is under 1 per μm, but can still matter in a thick piece, begins at the least direct gap of 2.57 eV.", "Some polarisation reaches 1 per μm at 4.55 eV, and at 6.14 eV all of them do, a spread of 1.59 eV. By axis, it is first reached at 5.00 eV along a, 4.55 eV along b and 6.14 eV along c.", "Up to 10 eV, the mean ε₂, smoothed by 0.1 eV, has peaks of 3.0 at 4.7 eV, 4.0 at 6.6 eV and 1.9 at 7.5 eV.", "The mean index rises by 0.0277 from 656 to 486 nm, for an Abbe number of 29.8, which doesn't count, since the crystal absorbs at or near those wavelengths.", "Sunlight (AM1.5G) offers 5.4 mA/cm² above the band gap of 2.57 eV, of which a film 500 nm thick on a mirror, with no reflection at its front, absorbs 0.2. With only the radiative loss of a perfect absorber with that gap, a film's efficiency would be 0.4%. That is as uncertain as the absorption near the edge.", "The shift exceeds the gap that it corrects, so the strength of the absorption near the edge is uncertain. If p, d or f levels of Pt form a band edge, spin–orbit coupling mixes them, which can brighten a weak or forbidden transition, though not one that parity forbids, and can shrink the spread between polarisations."]}, "run_times": {"this_property": ["HSE06 single point with band energies (44 atoms, 24 k-points, bands at 4 k-points): 33 s on 32 vCPUs (AMD EPYC).", "r²SCAN single point with independent-particle optics (44 atoms, 24 k-points, 336 bands, k·p interpolation between the k-points): 8.3 min on 4 vCPUs (AMD EPYC).", "r²SCAN single point with independent-particle optics (44 atoms, 24 k-points, 1 k-point for the optics, 97 empty bands): 31 s on 16 vCPUs (AMD EPYC).", "Together these used 59 vCPU-minutes."]}}